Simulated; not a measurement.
{"formula": "ScCu4Sn", "space_group": "F-43m", "property": "vacancy", "of": {"defect": "Sn vacancy", "ends_as": "Cu on Sn's site beside a vacancy of Cu", "charge": 0}, "method": {"name": "r²SCAN supercell, relaxed in a fixed cell", "program": "dft", "known_error": "In 25 pure metals the vacancy's energy was 0.3 eV from the measured one on average and up to 1.1 eV off; no alloy or metallic compound was checked, and of magnetic compounds only two oxides, whose O vacancies were 0.3 and 0.9 eV too high."}, "notes": ["It is in a supercell of 48 atoms that repeats every 10.0 Å.", "The values leave out spin–orbit coupling."], "structure": {"cell": {"a": 7.041}, "sites": [["Sc", "4a", 0, 0, 0], ["Cu", "16e", 0.6255, 0.6255, 0.6255], ["Sn", "4c", 0.25, 0.25, 0.25]], "relaxed_in": "r²SCAN", "starting_structure": "a calculated one from the Materials Project"}, "values": {"formation_energy_with_its_atom_put_in_its_element_eV": -0.42, "the_same_with_no_atom_moved_eV": 1.04, "element_as": "grey Sn (space group Fd-3m)", "change_of_net_moment_muB": 0.0}, "ground_state": {"method": "r²SCAN", "program": "dft", "energy_above_hull_meV_per_atom": 98, "magnetic_order": "none"}, "notes_on_the_results": {"notes": ["Since its energy is below zero, the perfect crystal would give up some Sn to the element.", "Relaxing moves the nearest atoms: 12 Cu by 0.02 to 2.84 Å inwards; 4 Sc by 0.24 Å inwards on average. One Cu atom moves into the empty site and leaves its own, so the defect is an antisite beside a vacancy of Cu. The distances that shorten by 0.4 Å or more, to under 3.6 Å, are 1 Cu–Sc from 4.58 to 2.78 Å, 1 Cu–Sc from 5.77 to 2.80 Å, 2 Cu–Cu from 5.57 to 2.83 Å, 2 Cu–Cu from 4.98 to 2.86 Å and 4 Cu–Cu from 4.31 to 2.88 Å.", "A learned potential (PET-OMat) gave DFT its first guess. It also pushed the atoms around this vacancy to look for other minima, and the lowest that it reached in that way led DFT to the form that counts. Such a search can miss a still lower one. Also relaxed: the same site from its first guess, 0.34 eV higher (its largest move is Sc's 0.39 Å)."]}, "run_times": {"this_property": ["The learned potential PET-OMat, relaxations of a supercell with a vacancy (47 atoms, 1 defect position): 27 s on 16 vCPUs (AMD EPYC).", "r²SCAN relaxation in a fixed cell, 4 runs (3×3×3 k-mesh): from 99 s to 5.8 min (both of those: 47 atoms, 4 steps) on 16 vCPUs, summing to 14 min.", "r²SCAN single point, 7 runs (47 atoms): from 94 s to 14 min (both of those: 3×3×3 k-mesh, spin-polarised) on 16 vCPUs, summing to 43 min.", "r²SCAN single point, 3 runs: from 5 s (6 atoms, 6×6×6 k-mesh) to 59 s (47 atoms, 3×3×3 k-mesh) on 4 vCPUs (Intel Xeon), summing to 80 s.", "Together these used 15 vCPU-hours.", "Its runs, timed or not, include those on the perfect crystal, but not any shared ones behind its element's energy."]}}